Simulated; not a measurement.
{"series": "A metal's adatom takes a ligand from the terrace and desorbs (the metal and its face: Ru on Ru(10-10); the element that it takes: Br; its other ligands, which are O atoms: 0; the atoms of that element on the cell's terrace: 1)", "what_changes": "the atoms of that element that it already has", "about": "These values are gathered from the members' own records, and the series may have further members that aren't given here. A pair of members is compared in the methods that have both. The methods disagree on it if two put it in opposite orders, each by more than any stated margin, and it's otherwise too close to tell if one is within that margin. Signs are counted likewise. A percentage is null where the mean size is within the margin. Agreement between methods doesn't show that they're right.", "quantities": [{"quantity": "the reaction energy of the ligand's uptake, to the lowest adsorbed product found, in eV", "methods_and_checks": ["Plane-wave PAW DFT on slabs in the DFT code, with no zero-point terms. A learned potential proposed the structures, r²SCAN+rVV10 converged them, and any other method is a single point on those. This sort of step hasn't been checked against measurements. In a related check of 14 measured bonds of H, O, Cl and I atoms to metals, r²SCAN+rVV10 overbound by a mean 12% (28% in the four with a halogen), where RPBE erred by 5%. The methods' agreement is therefore also counted without them."], "members": [{"member": "0", "note": "Its own record lists a doubt.", "r²SCAN+rVV10": -0.13, "rev-vdW-DF2": -0.07, "RPBE": -0.03}, {"member": "1", "note": "Its own record lists a doubt.", "r²SCAN+rVV10": -0.08, "rev-vdW-DF2": -0.02, "RPBE": 0.03}], "agreement": {"margin": 0.03, "rev-vdW-DF2 against r²SCAN+rVV10": {"on_each_member's_sign": {"agree": 1, "disagree": 0, "too_close_to_tell": 1}, "on_each_pair's_order": {"agree": 1, "disagree": 0}, "mean_difference": 0.06, "mean_absolute_difference_as_percent_of_the_mean_size": 57.1, "mean_absolute_difference_in_changes_between_members_as_percent_of_their_mean_size": 0.0}, "RPBE against r²SCAN+rVV10": {"on_each_member's_sign": {"agree": 0, "disagree": 0, "too_close_to_tell": 2}, "on_each_pair's_order": {"agree": 1, "disagree": 0}, "mean_difference": 0.105, "mean_absolute_difference_as_percent_of_the_mean_size": 100.0, "mean_absolute_difference_in_changes_between_members_as_percent_of_their_mean_size": 20.0}}}, {"quantity": "the desorption energy of the lowest adsorbed product found, in eV", "methods_and_checks": ["Plane-wave PAW DFT on slabs in the DFT code, with no zero-point terms. A learned potential proposed the structures, r²SCAN+rVV10 converged them, and any other method is a single point on those. This sort of step hasn't been checked against measurements. In a related check of 14 measured bonds of H, O, Cl and I atoms to metals, r²SCAN+rVV10 overbound by a mean 12% (28% in the four with a halogen), where RPBE erred by 5%. The methods' agreement is therefore also counted without them."], "members": [{"member": "0", "note": "Its own record lists a doubt.", "r²SCAN+rVV10": 6.44, "rev-vdW-DF2": 6.78, "RPBE": 5.4}, {"member": "1", "note": "Its own record lists a doubt.", "r²SCAN+rVV10": 6.47, "rev-vdW-DF2": 6.73, "RPBE": 4.92}], "agreement": {"margin": 0.03, "all methods but RPBE": {"on_each_member's_sign": {"agree": 2, "disagree": 0}, "on_each_pair's_order": {"agree": 0, "disagree": 0, "too_close_to_tell": 1}}, "all methods": {"on_each_member's_sign": {"agree": 2, "disagree": 0}, "on_each_pair's_order": {"agree": 0, "disagree": 0, "too_close_to_tell": 1}}, "rev-vdW-DF2 against r²SCAN+rVV10": {"on_each_member's_sign": {"agree": 2, "disagree": 0}, "on_each_pair's_order": {"agree": 0, "disagree": 0, "too_close_to_tell": 1}, "mean_difference": 0.3, "mean_absolute_difference_as_percent_of_the_mean_size": 4.6, "mean_absolute_difference_in_changes_between_members_as_percent_of_their_mean_size": null}, "RPBE against r²SCAN+rVV10": {"on_each_member's_sign": {"agree": 2, "disagree": 0}, "on_each_pair's_order": {"agree": 0, "disagree": 0, "too_close_to_tell": 1}, "mean_difference": -1.29, "mean_absolute_difference_as_percent_of_the_mean_size": 20.1, "mean_absolute_difference_in_changes_between_members_as_percent_of_their_mean_size": null}}}, {"quantity": "the reaction energy, to the product in the gas, in eV", "methods_and_checks": ["Plane-wave PAW DFT on slabs in the DFT code, with no zero-point terms. A learned potential proposed the structures, r²SCAN+rVV10 converged them, and any other method is a single point on those. This sort of step hasn't been checked against measurements. In a related check of 14 measured bonds of H, O, Cl and I atoms to metals, r²SCAN+rVV10 overbound by a mean 12% (28% in the four with a halogen), where RPBE erred by 5%. The methods' agreement is therefore also counted without them."], "members": [{"member": "0", "note": "Its own record lists a doubt.", "r²SCAN+rVV10": 6.3, "rev-vdW-DF2": 6.71, "RPBE": 5.37}, {"member": "1", "note": "Its own record lists a doubt.", "r²SCAN+rVV10": 6.39, "rev-vdW-DF2": 6.71, "RPBE": 4.95}], "agreement": {"margin": 0.03, "all methods but RPBE": {"on_each_member's_sign": {"agree": 2, "disagree": 0}, "on_each_pair's_order": {"agree": 0, "disagree": 0, "too_close_to_tell": 1}}, "all methods": {"on_each_member's_sign": {"agree": 2, "disagree": 0}, "on_each_pair's_order": {"agree": 0, "disagree": 1}}, "rev-vdW-DF2 against r²SCAN+rVV10": {"on_each_member's_sign": {"agree": 2, "disagree": 0}, "on_each_pair's_order": {"agree": 0, "disagree": 0, "too_close_to_tell": 1}, "mean_difference": 0.365, "mean_absolute_difference_as_percent_of_the_mean_size": 5.8, "mean_absolute_difference_in_changes_between_members_as_percent_of_their_mean_size": 100.0}, "RPBE against r²SCAN+rVV10": {"on_each_member's_sign": {"agree": 2, "disagree": 0}, "on_each_pair's_order": {"agree": 0, "disagree": 1}, "mean_difference": -1.18, "mean_absolute_difference_as_percent_of_the_mean_size": 18.7, "mean_absolute_difference_in_changes_between_members_as_percent_of_their_mean_size": 566.7}}}]}